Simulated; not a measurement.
{"formula": "Mn3Rh4Si", "space_group": "I4/mmm", "property": "Bader charges", "method": {"name": "r²SCAN, with Bader's analysis of the density", "program": "our DFT code", "known_error": "In our tests on over 100 crystals, our DFT code's and VASP's mean charges of an element differed by 0.01 e in the median, and by about 0.3 e at most, in perchlorates, where our DFT code's match a calculation with all the electrons."}, "notes": ["Sites are numbered by element in the order of the structure's list, and are given only where an element's atoms differ by 0.05 e or more.", "A Bader charge is not an oxidation state: in a salt it's usually smaller, and in an alloy it also counts how the atoms share the space.", "Our own script averages the atoms' charges, and gives any maximum of the density on a bond between two like atoms of a non-metal or metalloid to those atoms.", "Electrons between the atoms, as in an electride, count as an atom's unless the density has a maximum there.", "The remaining notes are on the crystal's structure and ground state.", "r²SCAN can give a metal moments that are too large, or that the real one lacks, and can choose the wrong order.", "r²SCAN's large moments on Mn made several metals' volumes over 5% too large in our tests."], "values": {"mean_charges_e": {"Mn": 0.84, "Rh": -0.78, "Si": 0.6}, "charges_of_unlike_sites_e": {"Mn1": 0.88, "Mn2": 0.82}, "mean_basin_volumes_Å3": {"Mn": 10.1, "Rh": 16.7, "Si": 11.2}}, "structure": {"cell": {"a": 4.231, "c": 12.078}, "sites": [["Mn", "2a", 0, 0, 0], ["Mn", "4e", 0, 0, 0.2496], ["Rh", "8g", 0, 0.5, 0.1197], ["Si", "2b", 0, 0, 0.5]], "relaxed_in": "r²SCAN", "starting_structure": "a calculated one from the Alexandria database"}, "ground_state": {"method": "r²SCAN", "program": "our DFT code", "energy_above_hull_meV_per_atom": 0, "magnetic_order": "ferromagnetic"}, "run_times": {"this_property": ["Our DFT code, r²SCAN single point with Bader charges (8 atoms, 800 k-points, spin-polarised): 64 s on 4 vCPUs (AMD EPYC)."]}}